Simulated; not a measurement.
{"formula": "RaPb2(CO3)2F2", "space_group": "R-3m", "property": "refractive index and optical absorption", "method": {"name": "r²SCAN+rVV10 by independent particles, moved to HSE06's gap, without excitons, local fields, phonons or spin–orbit coupling", "program": "dft", "known_error": "In our tests on 54 crystals with direct gaps over 1.2 eV, it missed the refractive index measured below the gap by 3% on average, while Abbe numbers were about a quarter too high, and absorption near the edge was often only half the measured."}, "notes": ["Local fields would lower the index and the absorption most for light polarised perpendicular to its layers. In our tests on four layered semiconductors, that index less the one within the layers was 0.2 to 0.6 too high, so a large birefringence may be half the real one, and a small one many times too small or of the wrong sign.", "The onsets share the error of HSE06's gap. In our tests on ten halides of Tl or Pb, HSE06 without spin–orbit coupling missed the measured gap by 0.3 eV on average, either way.", "In our tests on five halides of Tl or Pb, HSE06's gap with the coupling was 0.4 to 1.0 eV narrower than the measured one.", "Coordinates of k are in the reciprocal axes of the conventional cell.", "The remaining notes are on the crystal's structure and ground state.", "Nearly all the compounds of Ra from which the hull is built are copies of like elements' compounds, so a missing competing phase is likelier than usual.", "The gap in r²SCAN+rVV10 is typically 20 to 30% too narrow, by our tests.", "With spin–orbit coupling a gap in r²SCAN+rVV10 is usually too narrow, so it needn't be nearer the real one than the gap without."], "caution": "Some of these results are doubtful; see the notes after them.", "values": {"refractive_index_at_long_wavelengths": 1.91, "electronic_permittivity": 3.65, "refractive_index_at_589_nm": 1.95, "refractive_index_at_589_nm_by_polarisation": {"across c": 2.01, "along c": 1.82}, "birefringence_at_long_wavelengths": 0.178, "birefringence_at_589_nm": 0.197, "abbe_number": 32, "onset_of_direct_absorption_at_1_per_μm_eV": 5.42, "onset_above_band_gap_eV": 0.02, "onset_of_direct_absorption_at_10_per_μm_eV": 5.42, "direct_absorption_at_589_nm_per_μm": 0, "efficiency_of_an_ideal_solar_cell_0.5_μm_thick_by_direct_absorption_percent": 0.0}, "structure": {"cell": {"a": 5.18, "c": 23.477}, "sites": [["Ra", "3a", 0, 0, 0], ["Pb", "6c", 0, 0, 0.2139], ["C", "6c", 0, 0, 0.4326], ["O", "18h", 0.1434, 0.8566, 0.5667], ["F", "6c", 0, 0, 0.3089]], "relaxed_in": "r²SCAN+rVV10", "starting_structure": "a guess, made by putting other elements into another crystal's structure, with its cell estimated from like compounds, by learned potentials and a fit to DFT's volumes"}, "ground_state": {"method": "r²SCAN+rVV10", "program": "dft", "energy_above_hull_meV_per_atom": 0, "magnetic_order": "none"}, "notes_on_the_results": {"notes": ["Every transition is moved up by 0.74 eV, which makes the least direct gap 5.42 eV, as in HSE06. That is also its band gap, to within 0.02 eV.", "The transition across r²SCAN+rVV10's least direct gap, at the zone-boundary point k = (0, 0.5, 1), is allowed: its Kane energy 2|p|²/m is 4.86 eV, as a mean over polarisations (6.6 across c and 1.3 along c).", "Up to 12 eV, the mean ε₂, smoothed by 0.1 eV, has peaks of 4.4 at 5.6 eV, 3.8 at 6.7 eV and 6.5 at 8.8 eV.", "Spin–orbit coupling, which is left out, narrows the least direct gap by 0.39 eV, and may move the onsets by as much."]}, "run_times": {"this_property": ["HSE06 single point with band energies (13 atoms, 32 k-points, bands at 2 k-points): 26 s on 16 vCPUs (Intel Xeon).", "r²SCAN+rVV10 single point with independent-particle optics, 2 runs (13 atoms, 108 k-points): 35 s (1 k-point for the optics, 31 empty bands) and 9.5 min (45 empty bands, k·p interpolation between the k-points) on 4 vCPUs (Intel Xeon).", "Together these used 47 vCPU-minutes."]}}